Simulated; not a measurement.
{"formula": "Ga3O3(PO4)", "space_group": "R3m", "property": "surface energy and band edges", "of": {"face": "(0 2 -2 1)", "terminations": ["O, with 2 O at 0.78 Å beneath it as cut", "O, with Ga2O2 at 0.25 Å beneath it as cut"]}, "method": {"name": "r²SCAN on a slab", "program": "dft"}, "notes": ["The cut breaks 10.0 Ga–O (1.87 to 2.14 Å) bonds per nm², for the two new faces together.", "The slab's two sides differ, so its energy and stress are their means, and any pair of numbers is in the order of the terminations.", "The slab is bare and stoichiometric. A learned potential (PET-OMat) chose its cut.", "The remaining notes are on the crystal's structure and ground state.", "The gap in r²SCAN is typically 20 to 30% too narrow, by our tests."], "caution": "Some of these results are doubtful; see the notes after them.", "structure": {"cell": {"a": 7.904, "c": 6.739}, "sites": [["Ga", "9b", 0.1299, 0.8701, 0], ["P", "3a", 0, 0, 0.5894], ["O", "3a", 0, 0, 0.8238], ["O", "9b", 0.207, 0.793, 0.772], ["O", "9b", 0.2265, 0.7735, 0.1965]], "relaxed_in": "r²SCAN", "starting_structure": "a measured one from the Crystallography Open Database", "slab": {"atoms": 132, "thickness_A": 18.3, "surface_cell": {"a": 7.9, "b": 10.08, "gamma": 90.0}}}, "values": {"mean_surface_energy_J_per_m2": null, "ionisation_energy_eV": null, "electron_affinity_eV": null}, "ground_state": {"method": "r²SCAN", "program": "dft", "energy_above_hull_meV_per_atom": 0, "magnetic_order": "none"}, "notes_on_the_results": {"notes": ["As cut, the slab has an electric field inside, from a polar cut or from charge that passes between its sides, and it wasn't relaxed. Another termination of this face needn't have one. Such a field tilts a slab's levels, and makes its energy depend on its thickness. So its figures are unreliable, and none is given as a value."], "on_the_method": {"known_error": "None applies, since it gives no value."}}, "run_times": {"this_property": ["The learned potential PET-OMat, first guess at the structure, which DFT may not use (11 atoms): 14 s on 4 vCPUs (Intel Xeon).", "The learned potential PET-OMat, screening and relaxations of candidate slabs, 5 runs (at most 128 atoms): from 1.7 min (1 face) to 7.7 min (13 faces) on 16 vCPUs, summing to 19 min.", "r²SCAN single point, 21 runs: from 24 s (55 atoms, 16 k-points, cell with vacuum) to 9.8 min (132 atoms, 45 k-points, cell with vacuum) on 16 vCPUs (AMD EPYC), summing to 50 min.", "r²SCAN single point, 9 runs: from 13 s (11 atoms, 96 k-points) to 31 s (22 atoms, 63 k-points) on 4 vCPUs, summing to 2.9 min.", "r²SCAN relaxation in a fixed cell (33 atoms, 12 k-points, cell with vacuum, 6 steps): 2.0 min on 4 vCPUs (Intel Xeon Platinum 8488C).", "r²SCAN relaxation in a fixed cell (55 atoms, 12 k-points, cell with vacuum, 6 steps): 35 s on 16 vCPUs (AMD EPYC).", "r²SCAN single point with band energies (55 atoms, 16 k-points, bands at 29 k-points, cell with vacuum): 55 s on 16 vCPUs (AMD EPYC).", "r²SCAN single point with band energies, 2 runs (11 atoms, bands at 1 k-point): 7 s (4×4×4 k-mesh) and 8 s (54 k-points) on 4 vCPUs (AMD EPYC).", "HSE06 single point with band energies (11 atoms, 54 k-points, bands at 3 k-points): 10 s on 16 vCPUs (AMD EPYC).", "HSE06 single point (33 atoms, 6 k-points, cell with vacuum): 2.8 min on 16 vCPUs (AMD EPYC).", "Together these used 20 vCPU-hours.", "These runs were for 8 cuts of its faces together."]}}